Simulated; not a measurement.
{"series": "Responses to fields and strains: ZnO with 16 X on cation sites, in a cell of 48 formula units, stress-free", "what_changes": "the element X", "about": "These values are gathered from the members' own records, and the series may have further members that aren't given here. A pair of members is compared in the methods that have both. The methods disagree on it if two put it in opposite orders, each by more than any stated margin, and it's otherwise too close to tell if one is within that margin. Signs are counted likewise. A percentage is null where the mean size is within the margin. Agreement between methods doesn't show that they're right.", "quantities": [{"quantity": "the wurtzite phase's static permittivity along c", "methods_and_checks": ["DFT, for one domain at 0 K, from structures that the learned potential PET-MAD proposed. Each functional has its own relaxations. Against measurements, the static permittivity of stress-free cells in r²SCAN+rVV10 had errors of +12 to +18% (2 values) in ZnO and its alloys."], "members": [{"member": "Mg", "r²SCAN+rVV10": 8.22, "r²SCAN": 8.32, "PBEsol": 9.02, "LDA": 8.49, "HSE06": 8.06}, {"member": "Be", "r²SCAN+rVV10": 9.71, "r²SCAN": 10.25, "PBEsol": 10.26, "LDA": 9.5, "HSE06": 10.14}, {"member": "Ca", "r²SCAN+rVV10": 10.86, "r²SCAN": 10.99, "PBEsol": 11.45, "LDA": 10.87, "HSE06": 10.41}, {"member": "Sr", "note": "Its own record lists a doubt. The wurtzite phase's ions don't respond linearly to fields of ±1 MV/cm in r²SCAN+rVV10, so its linear values may hold only for much smaller ones. The wurtzite phase's ions don't respond linearly to strains of ±0.5% in r²SCAN+rVV10, so its linear values may hold only for much smaller ones.", "r²SCAN+rVV10": 15.0, "LDA": 12.81}, {"member": "Cd", "r²SCAN+rVV10": 10.9, "r²SCAN": 10.98, "HSE06": 9.85}, {"member": "Mn", "note": "No value in r²SCAN+rVV10. Its gap is under 0.3 eV, so no response was calculated. Its own record lists a doubt. In the wurtzite phase the DFT code warned of lower_energy_magnetic_state.", "HSE06": 9.4}, {"member": "Co", "note": "No value in r²SCAN+rVV10. Its gap is under 0.3 eV, so no response was calculated. Its own record lists a doubt. In the wurtzite phase the DFT code warned of lower_energy_magnetic_state.", "HSE06": 8.75}], "agreement": {"margin": 0.05, "all methods": {"on_each_member's_sign": {"agree": 5, "disagree": 0}, "on_each_pair's_order": {"agree": 7, "disagree": 1, "too_close_to_tell": 1}}, "r²SCAN+rVV10 against HSE06": {"on_each_member's_sign": {"agree": 4, "disagree": 0}, "on_each_pair's_order": {"agree": 4, "disagree": 1, "too_close_to_tell": 1}, "mean_difference": 0.308, "mean_absolute_difference_as_percent_of_the_mean_size": 5.4, "mean_absolute_difference_in_changes_between_members_as_percent_of_their_mean_size": 64.4}, "r²SCAN against HSE06": {"on_each_member's_sign": {"agree": 4, "disagree": 0}, "on_each_pair's_order": {"agree": 4, "disagree": 1, "too_close_to_tell": 1}, "mean_difference": 0.52, "mean_absolute_difference_as_percent_of_the_mean_size": 5.4, "mean_absolute_difference_in_changes_between_members_as_percent_of_their_mean_size": 46.0}, "LDA against HSE06": {"on_each_member's_sign": {"agree": 3, "disagree": 0}, "on_each_pair's_order": {"agree": 3, "disagree": 0}, "mean_difference": 0.0833, "mean_absolute_difference_as_percent_of_the_mean_size": 5.3, "mean_absolute_difference_in_changes_between_members_as_percent_of_their_mean_size": 46.8}, "PBEsol against HSE06": {"on_each_member's_sign": {"agree": 3, "disagree": 0}, "on_each_pair's_order": {"agree": 3, "disagree": 0}, "mean_difference": 0.707, "mean_absolute_difference_as_percent_of_the_mean_size": 7.4, "mean_absolute_difference_in_changes_between_members_as_percent_of_their_mean_size": 39.1}}}, {"quantity": "the wurtzite phase's e33, in C/m²", "methods_and_checks": ["DFT, for one domain at 0 K, from structures that the learned potential PET-MAD proposed. Each functional has its own relaxations. Against measurements, the constants e of stress-free cells in r²SCAN+rVV10 had errors of +9 to +43% (3 values) in ZnO and its alloys."], "members": [{"member": "Mg", "r²SCAN+rVV10": 1.45, "r²SCAN": 1.39, "PBEsol": 1.38, "LDA": 1.45, "HSE06": 1.31}, {"member": "Be", "r²SCAN+rVV10": 1.04, "r²SCAN": 0.82, "PBEsol": 1.0, "LDA": 1.05, "HSE06": 0.9}, {"member": "Ca", "r²SCAN+rVV10": 1.89, "r²SCAN": 1.84, "PBEsol": 1.82, "LDA": 1.91, "HSE06": 1.75}, {"member": "Sr", "note": "Its own record lists a doubt. The wurtzite phase's ions don't respond linearly to fields of ±1 MV/cm in r²SCAN+rVV10, so its linear values may hold only for much smaller ones. The wurtzite phase's ions don't respond linearly to strains of ±0.5% in r²SCAN+rVV10, so its linear values may hold only for much smaller ones.", "r²SCAN+rVV10": 1.06, "LDA": 1.3}, {"member": "Cd", "r²SCAN+rVV10": 1.48, "r²SCAN": 1.41, "HSE06": 1.26}, {"member": "Mn", "note": "No value in r²SCAN+rVV10. Its gap is under 0.3 eV, so no response was calculated. Its own record lists a doubt. In the wurtzite phase the DFT code warned of lower_energy_magnetic_state.", "HSE06": 1.2}, {"member": "Co", "note": "No value in r²SCAN+rVV10. Its gap is under 0.3 eV, so no response was calculated. Its own record lists a doubt. In the wurtzite phase the DFT code warned of lower_energy_magnetic_state.", "HSE06": 1.05}], "agreement": {"margin": 0.015, "all methods": {"on_each_member's_sign": {"agree": 5, "disagree": 0}, "on_each_pair's_order": {"agree": 8, "disagree": 1}}, "r²SCAN+rVV10 against HSE06": {"on_each_member's_sign": {"agree": 4, "disagree": 0}, "on_each_pair's_order": {"agree": 5, "disagree": 1}, "mean_difference": 0.16, "mean_absolute_difference_as_percent_of_the_mean_size": 12.3, "mean_absolute_difference_in_changes_between_members_as_percent_of_their_mean_size": 9.2}, "r²SCAN against HSE06": {"on_each_member's_sign": {"agree": 4, "disagree": 0}, "on_each_pair's_order": {"agree": 5, "disagree": 1}, "mean_difference": 0.06, "mean_absolute_difference_as_percent_of_the_mean_size": 7.7, "mean_absolute_difference_in_changes_between_members_as_percent_of_their_mean_size": 26.9}, "LDA against HSE06": {"on_each_member's_sign": {"agree": 3, "disagree": 0}, "on_each_pair's_order": {"agree": 3, "disagree": 0}, "mean_difference": 0.15, "mean_absolute_difference_as_percent_of_the_mean_size": 11.4, "mean_absolute_difference_in_changes_between_members_as_percent_of_their_mean_size": 2.4}, "PBEsol against HSE06": {"on_each_member's_sign": {"agree": 3, "disagree": 0}, "on_each_pair's_order": {"agree": 3, "disagree": 0}, "mean_difference": 0.08, "mean_absolute_difference_as_percent_of_the_mean_size": 6.1, "mean_absolute_difference_in_changes_between_members_as_percent_of_their_mean_size": 3.5}}}, {"quantity": "the wurtzite phase's d33 with its plane clamped, in pm/V", "methods_and_checks": ["DFT, for one domain at 0 K, from structures that the learned potential PET-MAD proposed. Each functional has its own relaxations. Against measurements, the constants d of stress-free cells in r²SCAN+rVV10 had errors of +71 to +122% (2 values) in ZnO and its alloys."], "members": [{"member": "Mg", "r²SCAN+rVV10": 7.35, "r²SCAN": 7.04, "PBEsol": 7.26, "LDA": 7.02, "HSE06": 6.65}, {"member": "Be", "r²SCAN+rVV10": 4.01, "r²SCAN": 3.28, "PBEsol": 3.93, "LDA": 3.71, "HSE06": 3.61}, {"member": "Ca", "r²SCAN+rVV10": 15.6, "r²SCAN": 15.26, "PBEsol": 15.46, "LDA": 15.0, "HSE06": 14.47}, {"member": "Sr", "note": "Its own record lists a doubt. The wurtzite phase's softest strain has a modulus of 8 GPa in r²SCAN+rVV10 and 6 GPa in LDA, so the constants d that involve it are uncertain. The wurtzite phase's ions don't respond linearly to fields of ±1 MV/cm in r²SCAN+rVV10, so its linear values may hold only for much smaller ones. The wurtzite phase's ions don't respond linearly to strains of ±0.5% in r²SCAN+rVV10, so its linear values may hold only for much smaller ones.", "r²SCAN+rVV10": 9.29, "LDA": 10.82}, {"member": "Cd", "r²SCAN+rVV10": 8.48, "r²SCAN": 8.09, "HSE06": 7.12}, {"member": "Mn", "note": "No value in r²SCAN+rVV10. Its gap is under 0.3 eV, so no response was calculated. Its own record lists a doubt. In the wurtzite phase the DFT code warned of lower_energy_magnetic_state.", "HSE06": 6.3}, {"member": "Co", "note": "No value in r²SCAN+rVV10. Its gap is under 0.3 eV, so no response was calculated. Its own record lists a doubt. In the wurtzite phase the DFT code warned of lower_energy_magnetic_state.", "HSE06": 4.95}], "agreement": {"margin": 0.05, "all methods": {"on_each_member's_sign": {"agree": 5, "disagree": 0}, "on_each_pair's_order": {"agree": 9, "disagree": 0}}, "r²SCAN+rVV10 against HSE06": {"on_each_member's_sign": {"agree": 4, "disagree": 0}, "on_each_pair's_order": {"agree": 6, "disagree": 0}, "mean_difference": 0.897, "mean_absolute_difference_as_percent_of_the_mean_size": 11.3, "mean_absolute_difference_in_changes_between_members_as_percent_of_their_mean_size": 10.0}, "r²SCAN against HSE06": {"on_each_member's_sign": {"agree": 4, "disagree": 0}, "on_each_pair's_order": {"agree": 6, "disagree": 0}, "mean_difference": 0.455, "mean_absolute_difference_as_percent_of_the_mean_size": 7.8, "mean_absolute_difference_in_changes_between_members_as_percent_of_their_mean_size": 13.0}, "LDA against HSE06": {"on_each_member's_sign": {"agree": 3, "disagree": 0}, "on_each_pair's_order": {"agree": 3, "disagree": 0}, "mean_difference": 0.333, "mean_absolute_difference_as_percent_of_the_mean_size": 4.0, "mean_absolute_difference_in_changes_between_members_as_percent_of_their_mean_size": 4.0}, "PBEsol against HSE06": {"on_each_member's_sign": {"agree": 3, "disagree": 0}, "on_each_pair's_order": {"agree": 3, "disagree": 0}, "mean_difference": 0.64, "mean_absolute_difference_as_percent_of_the_mean_size": 7.8, "mean_absolute_difference_in_changes_between_members_as_percent_of_their_mean_size": 6.2}}}, {"quantity": "the wurtzite phase's thickness coupling kt², in %", "methods_and_checks": ["DFT, for one domain at 0 K, from structures that the learned potential PET-MAD proposed. Each functional has its own relaxations. This quantity wasn't checked against measurements in ZnO."], "members": [{"member": "Mg", "r²SCAN+rVV10": 12.8, "r²SCAN": 11.7, "PBEsol": 11.2, "LDA": 11.9, "HSE06": 10.9}, {"member": "Be", "r²SCAN+rVV10": 4.6, "r²SCAN": 2.9, "PBEsol": 4.1, "LDA": 4.4, "HSE06": 3.5}, {"member": "Ca", "r²SCAN+rVV10": 23.5, "r²SCAN": 22.4, "PBEsol": 21.7, "LDA": 22.9, "HSE06": 21.6}, {"member": "Sr", "note": "Its own record lists a doubt. The wurtzite phase's ions don't respond linearly to fields of ±1 MV/cm in r²SCAN+rVV10, so its linear values may hold only for much smaller ones. The wurtzite phase's ions don't respond linearly to strains of ±0.5% in r²SCAN+rVV10, so its linear values may hold only for much smaller ones.", "r²SCAN+rVV10": 6.9, "LDA": 11.0}, {"member": "Cd", "r²SCAN+rVV10": 11.5, "r²SCAN": 10.5, "HSE06": 9.3}, {"member": "Mn", "note": "No value in r²SCAN+rVV10. Its gap is under 0.3 eV, so no response was calculated. Its own record lists a doubt. In the wurtzite phase the DFT code warned of lower_energy_magnetic_state.", "HSE06": 8.3}, {"member": "Co", "note": "No value in r²SCAN+rVV10. Its gap is under 0.3 eV, so no response was calculated. Its own record lists a doubt. In the wurtzite phase the DFT code warned of lower_energy_magnetic_state.", "HSE06": 6.3}], "agreement": {"margin": 0.15, "all methods": {"on_each_member's_sign": {"agree": 5, "disagree": 0}, "on_each_pair's_order": {"agree": 9, "disagree": 0}}, "r²SCAN+rVV10 against HSE06": {"on_each_member's_sign": {"agree": 4, "disagree": 0}, "on_each_pair's_order": {"agree": 6, "disagree": 0}, "mean_difference": 1.77, "mean_absolute_difference_as_percent_of_the_mean_size": 15.7, "mean_absolute_difference_in_changes_between_members_as_percent_of_their_mean_size": 5.9}, "r²SCAN against HSE06": {"on_each_member's_sign": {"agree": 4, "disagree": 0}, "on_each_pair's_order": {"agree": 6, "disagree": 0}, "mean_difference": 0.55, "mean_absolute_difference_as_percent_of_the_mean_size": 7.5, "mean_absolute_difference_in_changes_between_members_as_percent_of_their_mean_size": 9.7}, "LDA against HSE06": {"on_each_member's_sign": {"agree": 3, "disagree": 0}, "on_each_pair's_order": {"agree": 3, "disagree": 0}, "mean_difference": 1.07, "mean_absolute_difference_as_percent_of_the_mean_size": 8.9, "mean_absolute_difference_in_changes_between_members_as_percent_of_their_mean_size": 2.2}, "PBEsol against HSE06": {"on_each_member's_sign": {"agree": 3, "disagree": 0}, "on_each_pair's_order": {"agree": 3, "disagree": 0}, "mean_difference": 0.333, "mean_absolute_difference_as_percent_of_the_mean_size": 2.8, "mean_absolute_difference_in_changes_between_members_as_percent_of_their_mean_size": 2.8}}}, {"quantity": "the wurtzite phase's C33, in GPa", "methods_and_checks": ["DFT, for one domain at 0 K, from structures that the learned potential PET-MAD proposed. Each functional has its own relaxations. Against measurements, the stiffness of stress-free cells in r²SCAN+rVV10 had errors of −19 to +14% (5 values) in ZnO and its alloys."], "members": [{"member": "Mg", "r²SCAN+rVV10": 197.0, "r²SCAN": 197.0, "PBEsol": 190.0, "LDA": 206.0, "HSE06": 198.0}, {"member": "Be", "r²SCAN+rVV10": 260.0, "r²SCAN": 249.0, "PBEsol": 254.0, "LDA": 284.0, "HSE06": 251.0}, {"member": "Ca", "r²SCAN+rVV10": 121.0, "r²SCAN": 121.0, "PBEsol": 118.0, "LDA": 127.0, "HSE06": 121.0}, {"member": "Sr", "note": "Its own record lists a doubt. The wurtzite phase's ions don't respond linearly to fields of ±1 MV/cm in r²SCAN+rVV10, so its linear values may hold only for much smaller ones. The wurtzite phase's ions don't respond linearly to strains of ±0.5% in r²SCAN+rVV10, so its linear values may hold only for much smaller ones.", "r²SCAN+rVV10": 114.0, "LDA": 120.0}, {"member": "Cd", "r²SCAN+rVV10": 174.0, "r²SCAN": 174.0, "HSE06": 177.0}, {"member": "Mn", "note": "No value in r²SCAN+rVV10. Its gap is under 0.3 eV, so no response was calculated. Its own record lists a doubt. In the wurtzite phase the DFT code warned of lower_energy_magnetic_state.", "HSE06": 191.0}, {"member": "Co", "note": "No value in r²SCAN+rVV10. Its gap is under 0.3 eV, so no response was calculated. Its own record lists a doubt. In the wurtzite phase the DFT code warned of lower_energy_magnetic_state.", "HSE06": 213.0}], "agreement": {"margin": 1.5, "all methods": {"on_each_member's_sign": {"agree": 5, "disagree": 0}, "on_each_pair's_order": {"agree": 9, "disagree": 0}}, "r²SCAN+rVV10 against HSE06": {"on_each_member's_sign": {"agree": 4, "disagree": 0}, "on_each_pair's_order": {"agree": 6, "disagree": 0}, "mean_difference": 1.25, "mean_absolute_difference_as_percent_of_the_mean_size": 1.7, "mean_absolute_difference_in_changes_between_members_as_percent_of_their_mean_size": 9.0}, "r²SCAN against HSE06": {"on_each_member's_sign": {"agree": 4, "disagree": 0}, "on_each_pair's_order": {"agree": 6, "disagree": 0}, "mean_difference": -1.5, "mean_absolute_difference_as_percent_of_the_mean_size": 0.8, "mean_absolute_difference_in_changes_between_members_as_percent_of_their_mean_size": 2.4}, "LDA against HSE06": {"on_each_member's_sign": {"agree": 3, "disagree": 0}, "on_each_pair's_order": {"agree": 3, "disagree": 0}, "mean_difference": 15.7, "mean_absolute_difference_as_percent_of_the_mean_size": 8.2, "mean_absolute_difference_in_changes_between_members_as_percent_of_their_mean_size": 20.8}, "PBEsol against HSE06": {"on_each_member's_sign": {"agree": 3, "disagree": 0}, "on_each_pair's_order": {"agree": 3, "disagree": 0}, "mean_difference": -2.67, "mean_absolute_difference_as_percent_of_the_mean_size": 2.5, "mean_absolute_difference_in_changes_between_members_as_percent_of_their_mean_size": 8.5}}}]}